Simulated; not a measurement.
{"material": "amorphous SiO₂/largely crystalline HfO₂ with an oxide layer of 50% Be and 50% P, at 3.6×10¹⁴ cations/cm²", "family": "thinner and thicker dipole layers between amorphous silica and largely crystalline hafnia", "design": {"dopant": "P", "codopant": "Be", "share": 50, "cations": 4}, "added_cations_1e14_per_cm2": {"Be": 1.81, "P": 1.81}, "method": "Learned potentials made this structure. NEP89 quenched the two films, and PET-MAD relaxed them, and then, with every mass set to 25 u, melted the middle of the stack at 5000 K, held it at 3200 K for 4.5 ps, cooled it to 1400 K in 9 ps and then to 100 K, and relaxed it. r²SCAN at 500 eV (PAW, Γ point, dipole correction) then relaxed it for up to 12 steps, towards 0.12 eV/Å. Atoms tagged 0 stayed where the potentials put them, and those tagged 2 moved as one body. The undoped stacks' and crystalline oxides' values were calculated beforehand in the DFT code, with the same PAW files. A threshold shift is the vacuum step of a blank, which is the same stack with a layer of HfO₂, less this stack's. In trials with P alone, at eight cations a cell, no chain of bonds joined the silica to the hafnia in 3 of 16 cells. The shift of such a cell is that of two separate faces with the oxide between them, and not of a bonded gate stack. The blank's layer has as many cations as this one. What HSE06 adds to the blank is taken from a blank with eight. No cell was tested for whether bonds still join the silica to the hafnia.", "check_against_measurements": "At this dose the method failed its check. With La, Al and Y, mean shifts from the blank were 0.165 V off, where predicting no shift gives 0.166, though the three came out in the measured order. From the stack with no layer, which wasn't the check's zero, they were 0.05 V off. The measured values were interpolated or scaled from other doses, and the other elements and quantities are unchecked at this one. No measured shift was compared for Be. No measured shift was compared for P.", "limits": "There is no silicon channel, gate metal or fixed charge, and the layer was put at the interface by hand. The potentials have no explicit long-range electrostatics. PET-MAD's energies favour large dipoles more than r²SCAN's do, so it probably exaggerates differences between layers. The slab's free faces can set its gap. The melt's height is fixed by an assumed volume for each oxide, which the added thickness mostly repeats.", "note": "This is one small glass. Its step scatters from glass to glass by 0.6 to 1.2 V, depending on the layer, so only the mean of many is a prediction. A state's shares are as the DFT code divides it among the atoms, and another division would give other shares.", "zero_of_the_shifts": "The blank only adds HfO₂ to HfO₂, which should shift nothing, yet its vacuum step lies 0.21 ± 0.05 V from that of the stack with no layer, for an unknown cause. So the zero of these shifts is unsure by about that much, and those from the blank were mostly more negative than the measured ones. This layer's mean shift is negative from the blank and positive from the stack with no layer, so the calculation doesn't show which way it moves a threshold.", "threshold_shift_of_all_cells_V": {"mean": -0.17, "standard_error": 0.089, "cells": 127, "mean_from_the_stack_with_no_layer": 0.041}, "r2SCAN": {"vacuum_step_hafnia_less_silica_eV": -1.25, "slab_gap_eV": 4.192, "highest_filled_state_shares": {"Si": 0.0, "O": 0.93, "Hf": 0.04, "P": 0.0, "Be": 0.02}, "lowest_empty_state_shares": {"Si": 0.0, "O": 0.39, "Hf": 0.61, "P": 0.0, "Be": 0.0}, "threshold_shift_V": -0.722, "largest_force_left_eV_per_angstrom": 0.11, "dopants": {"Be": {"effective_coordination_number": 3.28, "oxygen_bond_angstrom": 1.577, "share_of_its_oxygens_on_Si": 0.14, "share_of_its_oxygens_on_Hf": 0.71}, "P": {"effective_coordination_number": 3.95, "oxygen_bond_angstrom": 1.538, "share_of_its_oxygens_on_Si": 0.5, "share_of_its_oxygens_on_Hf": 0.25}}, "Si_O_Si_bridges": 42, "oxygens_on_one_Si": 12, "O_O_bonds": 0}, "structure_from_the_learned_potentials": {"cell_angstrom": [10.5, 10.5, 28.0], "elements": "Si O O O O O Si Si Si O O Si O O O O Si O Si O O Si Si O O O Si O O Si O O Si Si O Si O Si O O Si Si Si O O O O O Si O O O O O O O O O Si O O O Si O Si O Si O O O Si O Hf Hf Hf O O O O O O O O O O O O Hf Hf Hf O O Hf Hf Hf O Hf Hf O Hf Hf O O O O O Hf O O O Hf Hf O Hf O O O Hf O Hf O O O O O O O O Hf O O O O O O Hf Hf Hf O Hf O O O O O P Be O O O Be O O P O", "tags": "11100010111010010101100000010100011110001100100101010010101101101001010122221122211221111112112221212121112211112111221221111222221221212221112211111111111", "positions_angstrom": [[9.363, 5.068, 11.559], [9.14, 5.182, 9.959], [4.168, 10.361, 9.817], [1.648, 9.165, 5.728], [3.771, 7.743, 5.35], [7.476, 1.032, 5.991], [2.633, 0.659, 17.829], [8.667, 5.42, 8.404], [6.454, 5.347, 11.751], [4.063, 10.416, 18.029], [4.091, 2.935, 11.097], [5.131, 8.196, 6.137], [10.257, 8.928, 12.168], [7.151, 5.95, 8.284], [3.136, 3.356, 7.293], [7.964, 5.25, 12.32], [9.757, 3.975, 6.381], [6.376, 4.138, 10.646], [4.71, 3.02, 7.265], [4.65, 5.383, 17.721], [2.105, 4.165, 9.586], [0.182, 9.459, 6.344], [2.316, 7.725, 6.046], [6.136, 0.165, 8.013], [9.752, 8.157, 6.006], [8.655, 4.036, 7.57], [6.038, 0.501, 6.453], [2.021, 9.816, 11.24], [9.465, 2.635, 5.576], [2.718, 3.77, 11.05], [4.958, 1.707, 6.327], [1.26, 6.576, 5.627], [10.224, 6.617, 6.191], [3.455, 9.234, 10.758], [5.527, 0.685, 15.35], [5.51, 2.812, 10.331], [3.728, 5.963, 14.576], [5.891, 5.716, 7.295], [1.317, 1.88, 8.594], [0.708, 3.971, 7.098], [5.792, 0.043, 9.613], [3.877, 4.889, 13.393], [0.189, 0.71, 8.753], [9.818, 6.382, 7.763], [6.717, 8.652, 13.105], [0.458, 9.828, 7.919], [9.933, 0.17, 5.628], [6.236, 1.373, 10.502], [9.016, 1.282, 6.344], [2.882, 5.021, 12.069], [6.062, 6.858, 6.121], [10.313, 0.284, 10.233], [9.345, 1.273, 7.965], [4.539, 5.926, 8.186], [3.397, 7.808, 9.944], [2.402, 7.455, 7.656], [10.351, 6.235, 12.118], [9.585, 5.311, 5.453], [0.498, 10.223, 11.577], [6.154, 6.843, 11.209], [4.741, 8.423, 7.707], [4.435, 8.849, 11.98], [10.259, 7.566, 13.064], [5.104, 2.772, 8.809], [5.99, 8.409, 11.705], [5.697, 9.625, 5.63], [1.774, 3.389, 8.164], [1.686, 2.661, 11.684], [5.662, 4.224, 6.695], [3.728, 3.43, 14.015], [3.788, 7.325, 8.463], [6.488, 9.286, 10.393], [4.367, 4.546, 22.21], [7.867, 9.798, 22.229], [6.116, 1.881, 21.114], [7.867, 0.766, 20.836], [5.419, 4.993, 12.902], [2.47, 1.043, 16.261], [6.118, 8.504, 22.598], [4.368, 3.293, 20.626], [7.87, 8.548, 20.643], [2.787, 0.546, 13.881], [8.248, 10.024, 15.553], [6.114, 5.693, 22.643], [6.113, 0.447, 22.65], [7.861, 1.643, 17.104], [9.648, 7.31, 19.072], [4.061, 3.692, 18.449], [5.131, 6.092, 15.974], [7.467, 8.324, 14.911], [1.075, 7.65, 14.061], [4.367, 0.765, 20.828], [8.523, 5.552, 16.422], [0.588, 3.352, 18.373], [4.366, 9.8, 22.225], [0.866, 0.767, 20.829], [0.866, 4.547, 22.216], [7.924, 3.152, 18.488], [4.369, 8.545, 20.642], [5.916, 0.97, 17.241], [7.865, 4.545, 22.214], [9.741, 4.637, 15.275], [2.616, 0.45, 22.646], [0.698, 2.9, 14.014], [2.686, 7.694, 18.864], [2.234, 4.388, 18.22], [2.618, 7.136, 21.123], [9.613, 3.254, 22.589], [9.514, 4.553, 18.116], [7.118, 4.406, 17.159], [3.905, 1.714, 14.914], [0.785, 8.377, 18.525], [9.62, 8.506, 22.599], [7.912, 8.428, 18.542], [0.098, 2.38, 16.572], [1.369, 10.221, 18.095], [7.867, 6.021, 20.83], [9.616, 1.884, 21.118], [2.604, 8.902, 15.593], [9.618, 7.137, 21.124], [2.618, 5.694, 22.644], [9.45, 9.723, 18.161], [9.619, 2.043, 19.04], [6.922, 6.22, 15.142], [2.53, 1.933, 18.867], [2.618, 3.254, 22.581], [0.862, 3.294, 20.632], [9.618, 0.449, 22.65], [2.617, 1.883, 21.112], [7.866, 3.294, 20.629], [6.065, 2.302, 18.964], [9.616, 5.694, 22.644], [0.868, 6.018, 20.83], [5.155, 7.954, 16.49], [0.867, 8.544, 20.642], [9.535, 0.484, 16.67], [0.866, 9.801, 22.225], [6.117, 7.136, 21.122], [6.115, 3.252, 22.583], [4.6, 8.428, 18.378], [6.166, 7.344, 19.054], [0.615, 7.636, 16.57], [4.368, 6.019, 20.825], [2.617, 8.506, 22.596], [4.484, 2.532, 16.892], [1.18, 8.442, 15.406], [10.488, 3.352, 15.327], [9.904, 3.513, 11.928], [6.427, 9.759, 18.187], [0.101, 1.038, 12.547], [2.129, 10.434, 15.102], [8.197, 7.54, 16.8], [0.462, 9.858, 15.285], [0.454, 2.55, 12.59], [9.046, 7.547, 14.081]]}, "structure_after_r2SCAN": {"cell_angstrom": [10.5, 10.5, 28.0], "elements": "Si O O O O O Si Si Si O O Si O O O O Si O Si O O Si Si O O O Si O O Si O O Si Si O Si O Si O O Si Si Si O O O O O Si O O O O O O O O O Si O O O Si O Si O Si O O O Si O Hf Hf Hf O O O O O O O O O O O O Hf Hf Hf O O Hf Hf Hf O Hf Hf O Hf Hf O O O O O Hf O O O Hf Hf O Hf O O O Hf O Hf O O O O O O O O Hf O O O O O O Hf Hf Hf O Hf O O O O O P Be O O O Be O O P O", "tags": "11100010111010010101100000010100011110001100100101010010101101101001010122221122211221111112112221212121112211112111221221111222221221212221112211111111111", "positions_angstrom": [[9.332, 5.008, 11.562], [9.124, 5.146, 9.957], [4.169, 10.335, 9.813], [1.648, 9.165, 5.728], [3.771, 7.743, 5.35], [7.476, 1.032, 5.991], [2.341, 0.609, 17.72], [8.667, 5.42, 8.404], [6.443, 5.367, 11.716], [3.747, 10.343, 17.97], [4.052, 2.913, 11.052], [5.131, 8.196, 6.137], [10.261, 8.86, 12.148], [7.151, 5.95, 8.284], [3.136, 3.356, 7.293], [7.932, 5.177, 12.323], [9.757, 3.975, 6.381], [6.337, 4.14, 10.642], [4.71, 3.02, 7.265], [4.534, 5.215, 17.865], [2.08, 4.158, 9.595], [0.182, 9.459, 6.344], [2.316, 7.725, 6.046], [6.136, 0.165, 8.013], [9.752, 8.157, 6.006], [8.655, 4.036, 7.57], [6.038, 0.501, 6.453], [2.031, 9.764, 11.248], [9.465, 2.635, 5.576], [2.672, 3.724, 11.061], [4.958, 1.707, 6.327], [1.26, 6.576, 5.627], [10.224, 6.617, 6.191], [3.469, 9.207, 10.766], [5.357, 0.48, 15.338], [5.488, 2.808, 10.332], [3.695, 5.582, 14.756], [5.891, 5.716, 7.295], [1.317, 1.88, 8.594], [0.708, 3.971, 7.098], [5.786, 0.05, 9.604], [3.887, 4.737, 13.409], [0.189, 0.71, 8.753], [9.818, 6.382, 7.763], [6.811, 8.692, 13.0], [0.458, 9.828, 7.919], [9.933, 0.17, 5.628], [6.214, 1.37, 10.509], [9.016, 1.282, 6.344], [2.79, 4.906, 12.163], [6.062, 6.858, 6.121], [10.351, 0.258, 10.233], [9.345, 1.273, 7.965], [4.539, 5.926, 8.186], [3.403, 7.783, 9.948], [2.402, 7.455, 7.656], [10.323, 6.171, 12.118], [9.585, 5.311, 5.453], [0.505, 10.171, 11.586], [6.264, 6.86, 11.118], [4.741, 8.423, 7.707], [4.497, 8.817, 11.947], [10.245, 7.504, 13.059], [5.104, 2.772, 8.809], [6.053, 8.408, 11.63], [5.697, 9.625, 5.63], [1.774, 3.389, 8.164], [1.646, 2.574, 11.64], [5.662, 4.224, 6.695], [3.973, 3.189, 13.787], [3.788, 7.325, 8.463], [6.527, 9.298, 10.33], [4.081, 4.518, 22.149], [7.581, 9.771, 22.168], [5.83, 1.854, 21.053], [7.581, 0.739, 20.775], [5.326, 5.173, 12.82], [2.259, 1.024, 16.159], [5.832, 8.476, 22.537], [4.082, 3.265, 20.565], [7.584, 8.52, 20.582], [2.633, 0.411, 13.817], [8.162, 9.972, 15.598], [5.828, 5.665, 22.582], [5.827, 0.42, 22.589], [7.627, 1.618, 17.082], [9.382, 7.25, 19.014], [3.814, 3.548, 18.397], [5.15, 5.833, 16.095], [7.417, 8.296, 14.838], [1.05, 7.566, 14.064], [4.081, 0.738, 20.767], [8.402, 5.526, 16.258], [0.345, 3.35, 18.323], [4.08, 9.772, 22.164], [0.58, 0.739, 20.768], [0.58, 4.52, 22.155], [7.648, 3.173, 18.397], [4.083, 8.518, 20.581], [5.702, 0.89, 17.209], [7.579, 4.518, 22.153], [9.625, 4.559, 15.161], [2.33, 0.422, 22.585], [0.711, 2.869, 13.986], [2.375, 7.677, 18.824], [2.002, 4.326, 18.14], [2.332, 7.108, 21.062], [9.327, 3.226, 22.528], [9.247, 4.532, 18.01], [6.878, 4.442, 16.95], [3.79, 1.557, 14.831], [0.475, 8.364, 18.481], [9.334, 8.478, 22.538], [7.621, 8.348, 18.486], [-0.083, 2.356, 16.528], [0.994, 10.247, 17.922], [7.581, 5.994, 20.769], [9.33, 1.857, 21.057], [2.465, 8.862, 15.671], [9.332, 7.109, 21.063], [2.332, 5.667, 22.582], [9.153, 9.685, 18.233], [9.332, 2.038, 18.959], [6.825, 6.235, 15.028], [2.241, 1.859, 18.788], [2.332, 3.226, 22.52], [0.576, 3.266, 20.571], [9.332, 0.421, 22.589], [2.331, 1.855, 21.051], [7.58, 3.266, 20.568], [5.801, 2.292, 18.889], [9.33, 5.666, 22.583], [0.582, 5.991, 20.769], [4.9, 7.705, 16.523], [0.581, 8.517, 20.581], [9.373, 0.469, 16.766], [0.581, 9.773, 22.164], [5.831, 7.109, 21.061], [5.829, 3.224, 22.522], [4.3, 8.351, 18.297], [5.894, 7.29, 19.011], [0.414, 7.584, 16.531], [4.082, 5.991, 20.764], [2.331, 8.479, 22.535], [4.298, 2.447, 16.781], [1.061, 8.388, 15.403], [10.391, 3.291, 15.259], [9.873, 3.447, 11.914], [6.131, 9.677, 18.134], [0.055, 0.986, 12.548], [1.926, 10.387, 15.054], [8.024, 7.49, 16.756], [0.336, 9.777, 15.198], [0.432, 2.49, 12.571], [9.029, 7.493, 14.085]]}, "run_times": ["melt and quench of 2 cells with the learned potential PET-MAD, 64 runs (155 atoms): 3,953 to 5,178 s each on 4 vCPUs (AMD EPYC).", "r²SCAN relaxation, 128 runs (155 atoms): 99 to 904 s each on 16 vCPUs (AMD EPYC, Intel Xeon).", "HSE06 single point, 3 runs (155 atoms): 358 to 512 s each on 16 vCPUs (AMD EPYC)."]}